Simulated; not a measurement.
{"formula": "AgCu2TaSe4", "space_group": "P-42m", "property": "point defect", "of": {"defect": "Cu vacancy"}, "method": {"name": "HSE06 supercell at one k-point, with the atoms held where r²SCAN+rVV10 left them after a search in PBEsol, and corrected for its size", "program": "VASP 6.6.1, with our DFT code for the band gap and the permittivities, and pydefect 0.10.1 for the correction"}, "notes": ["Charges from +1 to −1 were calculated, in a supercell of 48 atoms whose images lie 10.0 Å apart. There, at one mean-value k-point, away from Γ, VASP relaxed five defect structures with PBEsol, and then, with r²SCAN+rVV10, the best at each charge that the defect held. A relaxation stops, often at its first step in the second functional, once it is predicted to gain under 4 meV more in the first or 8 meV in the second, and that gain is counted. One that runs out of steps may have up to 50 meV left. The size correction (after Kumagai and Oba) uses a static permittivity of 6.1 to 6.7 by axis.", "The remaining notes are on the crystal's structure and ground state.", "r²SCAN+rVV10 puts Cu's and Ag's filled d levels too high, so such a compound's gap is typically 0.6 to 1.1 eV too narrow, and can close."], "caution": "Some of these results are doubtful; see the notes after them.", "structure": {"cell": {"a": 5.651, "c": 6.056}, "sites": [["Ag", "1a", 0, 0, 0], ["Cu", "2f", 0.5, 0, 0.5], ["Ta", "1c", 0, 0, 0.5], ["Se", "4n", 0.2555, 0.2555, 0.2748]], "relaxed_in": "r²SCAN+rVV10", "starting_structure": "a calculated one, made by putting other elements into a structure from the Materials Project or the Crystallography Open Database and relaxing it with the learned potential PET-OMat"}, "values": {"host_band_gap_eV": 2.31, "stable_charges": [0, -1], "transition_levels": [{"charges": "0/-1", "above_valence_band_eV": null, "below_conduction_band_eV": null}]}, "ground_state": {"method": "r²SCAN+rVV10", "program": "our DFT code", "energy_above_hull_meV_per_atom": 0, "magnetic_order": "none"}, "notes_on_the_results": {"notes": ["VASP then ran HSE06 on three of the defect's structures and on the perfect cell, with the atoms held. Those are the states that were stable in r²SCAN or might become so, and the hybrid hasn't tested any other charge. The valence-band top is the perfect cell's highest level, moved by r²SCAN's step from its k-point to the true top, and the gap of 2.3 eV is HSE06's by our DFT code. These values leave out spin–orbit coupling, which narrows the ground state's gap by 0.03 eV.", "A carrier is widely spread in the hybrid. In so small a cell its exchange with itself and the size correction then make its level too deep, so that isn't settled. In our tests such acceptors came out 0.15 to 0.35 eV deeper than measured.", "As the Fermi level rises through the gap, the defect's charge goes from 0 to −1. (0/−1) isn't settled, and came out 0.35 eV above the valence-band top and 1.96 eV below the conduction-band bottom. No positive state was found to be stable in the gap (though the crossing (+1/0) lies only 0.05 eV inside the valence band).", "Counting from the valence-band top, the study from r²SCAN+rVV10's energies, in the same gap, has (0/−1) at 0.20 eV.", "At a charge of −1, its 4 nearest Se (at first 2.42 Å away) move about 0.05 Å inwards, and its 2 nearest Ta (at first 2.83 Å away) move by under 0.05 Å on average. At a charge of 0, with one unpaired electron, its 4 nearest Se (at first 2.42 Å away) move about 0.05 Å inwards, and its 2 nearest Ta (at first 2.83 Å away) move about 0.05 Å inwards.", "At a charge of 0 a carrier has a wide orbital, which in so small a cell gains up to 0.11 eV too much by exchange with itself, so it may be bound that much less."], "on_the_method": {"known_error": "This sort of defect wasn't checked systematically, but donors' levels deeper than 0.1 eV were 0.3 eV from measured ones on average, and anion vacancies' 0.5 eV."}}, "run_times": {"this_property": ["Our DFT code, r²SCAN single point, 2 runs (8 atoms): 6 s (48 k-points) and 15 s (192 k-points) on 4 vCPUs (AMD EPYC).", "Our DFT code, r²SCAN single point with band energies, 2 runs (8 atoms, 48 k-points): 6 s (bands at 13 k-points) and 16 s (bands at 41 k-points) on 4 vCPUs (AMD EPYC).", "Our DFT code, HSE06 single point with band energies (8 atoms, 54 k-points, bands at 8 k-points): 92 s on 16 vCPUs (Intel Xeon).", "Our DFT code, r²SCAN single point with band energies (8 atoms, 5×5×5 k-mesh, bands at 4 k-points): 7 s on 4 vCPUs (AMD EPYC).", "Our DFT code, r²SCAN DFPT Γ-point phonons, permittivity and Born charges with their ground state (8 atoms, 5×5×5 k-mesh, further k-points of its own for the field's response): 52 s on 16 vCPUs (Intel Xeon).", "pydefect, finite-size charge corrections, 7 runs: 2 s each on 4 vCPUs (AMD EPYC), summing to 14 s.", "Its runs, timed or not, include those on the perfect crystal, and the semilocal search for the defect's structures."]}}